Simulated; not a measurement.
{"formula": "Al2O3", "crystal": "Al2O3", "space_group": "R-3c", "property": "how much a point defect lowers the lattice thermal conductivity", "of": {"defect": "Mn between the atoms", "charge": 3, "unpaired_electrons": 2, "masses_amu": {"Mn": 54.9}, "1e20_per_cm3_as_percent_of_the_atoms": 0.085}, "series": ["Defects between the atoms in Al2O3, at a charge of +3, as scatterers of heat", "Mn between the atoms in Al2O3, at each charge, as a scatterer of heat", "Mn between the atoms in different crystals, at a charge of +3, as a scatterer of heat"], "method": {"programs": "VASP 6.6.1 for the forces, phono3py 4.13 for three-phonon scattering and the Boltzmann equation, FourPhonon 1.3 for four-phonon scattering, and our own scripts for the sum over the three lowest branches, isotope scattering (by Tamura's formula), relaxations, force constants and T-matrix", "steps": ["The defect's spin and starting structure were taken from a separate search of ours in VASP, among several structures. By that search's energies in r²SCAN, set against HSE06's band edges, this is its stable charge for Fermi levels from 1.87 to 2.94 eV above the valence-band top, in a gap of 8.11 eV.", "It was relaxed in r²SCAN in supercells of 80 and 160 sites, and from r²SCAN's structure in HSE06 and in PBEsol in 80, each at that method's own lattice constants, in a uniform background charge, with its spin held. Its distances and stretching constants are given for the large supercell in r²SCAN, and for the small one in the other two. ", "In each of those, force constants were calculated for the guest and its first neighbours, and for any far-moved or spin-bearing atoms and their neighbours, by moves of ±0.02 Å, with symmetry used for equivalent atoms. In r²SCAN's small supercell that was done for the nearest 15 atoms, out to about the second neighbours, and every method takes the outer ones' part from there. In r²SCAN's large supercell it was also done for 20 atoms at the ends of the bonds beyond those that the strain weakens most, and every method takes their part from there. HSE06 and PBEsol take the change from the small supercell to the large one from r²SCAN. Further out, to about 8 Å, the change in the force constants comes from the defect's strain and the pure crystal's third-order constants.", "Each phonon's rate of scattering is the T-matrix's, which holds to all orders for one defect in an endless crystal (after Mingo and others, 2010). It's averaged over the defect's orientations, multiplied by the concentration, and added to the phonon's other rates. A rate that is given for a frequency is a weighted mean over the phonons within about 12% of it, each scaled to it as the fourth power (or within about 20% and as the square, for the pure crystal's). So near a sharp resonance it can be far from the rate at that very frequency. Mass and bonds interfere, so their separate parts don't add up to the whole. A resonance here is a frequency at which one scattering channel's phase shift rises through an odd multiple of π/2, where that channel scatters as strongly as it can. It may be sharp or very broad, and is counted only if the shift goes on by at least 0.1π before it falls back. The shifts are found with the crystal's spectrum smoothed over about 0.2% of its highest frequency, so a resonance that needs a sharper feature of that spectrum, such as a flat band's edge, isn't counted. In 200 tests on coarser grids of frequencies and wavevectors, 96% gave the same result within 3%. In the others the lowest resonance moved by up to 60%, or was found on only one grid.", "The pure crystal was relaxed in each method, at 0 K and with no thermal expansion. HSE06's was relaxed in r²SCAN with the hybrid's change in the forces and stress added, as found in a supercell of 80 atoms.", "Its harmonic force constants come from moving each atom by ±0.02 Å, in r²SCAN in a supercell of 160 atoms. HSE06's and PBEsol's are those, plus the method's own difference from r²SCAN in 80 atoms. Each supercell has one k-point, away from Γ, and a cutoff of 420 eV. The dipoles' long-range part has VASP's Born charges in PBEsol, and the electronic permittivity in r²SCAN from our DFT code. It's multiplied by 1.01 in HSE06 and 0.92 in PBEsol, as fitted to their distant force constants.", "Its third- and fourth-order constants were fitted to the forces in small, randomly shaken supercells, in r²SCAN and in PBEsol. HSE06 has no fit of its own. It takes r²SCAN's, with the third order multiplied by 0.99, the ratio of the two methods' cubic forces in one shaken supercell.", "The conductivity is the lattice's alone, with three-phonon, four-phonon and natural isotope scattering, and is a mean over directions unless one is named. Relaxation times were summed over a mesh of 2,535 wavevectors, except in the three lowest branches, which our own script summed over 6,000 distinct ones that crowd towards Γ. There the three- and four-phonon rates are interpolated, with the three-phonon ones near Γ calculated on meshes two and four times as fine. For longer waves than were calculated, both are taken to fall as the square of the frequency. What the full solution of the Boltzmann equation adds to the relaxation times' result was taken from a mesh of 441 wavevectors, and the tunnelling between branches was added."], "known_error": "This method missed our pass mark against measurements at 300 K. For 11 impurities that give few free carriers, r²SCAN's added thermal resistivity is typically off by a factor of 1.6, either way, where the mark was 1.5. The worst three are off by 2.5 to 3, and the conductivity itself typically by 22%. Of 21 pairs of their samples that differ clearly, 15 are in the right order. A twelfth impurity gave no result. No oxide or interstitial is in that check. It's much worse for dopants that give free carriers. For five in Si, 3C-SiC and GaN, the measured added resistivity is typically four times r²SCAN's, and can be far more, probably because the carriers' own scattering is left out. So these values aren't those of a crystal with that many free carriers. The change in the force constants is cut off beyond the nearest atoms, in every method alike. Against r²SCAN's own forces for a frozen sound wave, on ten dopants, that put the bonds' part of the scattering off by about 10% in the middle of the acoustic band, and by a typical factor of 1.5 (2.7 at worst) at the lowest frequencies tested, either way. Against published calculations of 12 defects, r²SCAN's added resistivity is within 40% for nine. For three shallow dopants it's about two to four times smaller than theirs, which we haven't explained."}, "results": {"r²SCAN": {"mean_conductivity_at_300_K_without_free_carriers_W_per_m_K": {"pure": 38.8, "1e17 per cm³": 38.8, "1e18 per cm³": 38.6, "1e19 per cm³": 37.0, "1e20 per cm³": 27.9, "1e21 per cm³": 13.3}, "defects_per_cm3_that_lower_it_by": {"a tenth": 2.3e+19, "half": 3.5e+20}, "with_1e20_defects_per_cm3": {"fall_at_300_K_percent": 28, "added_thermal_resistivity_at_300_K_m_K_per_kW": 10, "conductivity_at_300_K_with_part_of_the_scattering_W_per_m_K": {"the change of the bonds alone, as if the guest had no mass": 29.0}, "other_conductivities_W_per_m_K": {"across c, at 300 K": {"pure": 38.9, "with_defects": 28.1}, "along c, at 300 K": {"pure": 38.7, "with_defects": 27.5}, "at 200 K": {"pure": 76.0, "with_defects": 45.4}, "at 400 K": {"pure": 26.5, "with_defects": 20.9}, "at 600 K": {"pure": 16.7, "with_defects": 14.4}, "with boundaries that limit free paths to 20 nm, at 300 K": {"pure": 13.3, "with_defects": 9.94}, "with boundaries that limit free paths to 100 nm, at 300 K": {"pure": 22.5, "with_defects": 15.4}, "with boundaries that limit free paths to 1000 nm, at 300 K": {"pure": 32.2, "with_defects": 22.0}}, "below_which_half_of_the_heat_is_carried_by_relaxation_times_at_300_K": {"frequency_THz": {"pure": 5.1}, "free_path_nm": {"pure": 53}}, "mean_scattering_rates_of_phonons_at_300_K_per_ns": {"2 THz": {"by_the_defects": 2.7, "by_their_bonds_alone": 2.3, "in_the_pure_crystal": 33}, "3 THz": {"by_the_defects": 14, "by_their_bonds_alone": 11, "in_the_pure_crystal": 75}, "4 THz": {"by_the_defects": 47, "by_their_bonds_alone": 37, "in_the_pure_crystal": 130}, "6 THz": {"by_the_defects": 300, "by_their_bonds_alone": 210, "in_the_pure_crystal": 260}, "8 THz": {"by_the_defects": 240, "by_their_bonds_alone": 230, "in_the_pure_crystal": 360}, "12 THz": {"by_the_defects": 270, "by_their_bonds_alone": 260, "in_the_pure_crystal": 350}}}, "lowest_resonance": {"frequency_THz": 6.5}, "the_guest's_neighbours": [{"to": "6 O", "distance_Å": 1.91, "stretching_constant_eV_per_Å2": 11.3}, {"to": "2 Al", "distance_Å": 2.26, "stretching_constant_eV_per_Å2": 10.6}], "principal_stiffnesses_against_moving_that_atom_alone_eV_per_Å2": {"Mn": [38.0, 38.0, 42.0]}}, "HSE06": {"mean_conductivity_at_300_K_without_free_carriers_W_per_m_K": {"pure": 36.7, "1e17 per cm³": 36.7, "1e18 per cm³": 36.5, "1e19 per cm³": 35.0, "1e20 per cm³": 26.6, "1e21 per cm³": 12.8}, "defects_per_cm3_that_lower_it_by": {"a tenth": 2.5e+19, "half": 3.7e+20}, "with_1e20_defects_per_cm3": {"fall_at_300_K_percent": 28, "added_thermal_resistivity_at_300_K_m_K_per_kW": 10, "conductivity_at_300_K_with_part_of_the_scattering_W_per_m_K": {"the change of the bonds alone, as if the guest had no mass": 27.6}, "other_conductivities_W_per_m_K": {"across c, at 300 K": {"pure": 36.7, "with_defects": 26.7}, "along c, at 300 K": {"pure": 36.6, "with_defects": 26.2}, "at 200 K": {"pure": 71.3, "with_defects": 43.1}, "at 400 K": {"pure": 25.2, "with_defects": 19.9}, "at 600 K": {"pure": 15.9, "with_defects": 13.8}, "with boundaries that limit free paths to 20 nm, at 300 K": {"pure": 12.9, "with_defects": 9.69}, "with boundaries that limit free paths to 100 nm, at 300 K": {"pure": 21.5, "with_defects": 14.9}, "with boundaries that limit free paths to 1000 nm, at 300 K": {"pure": 30.5, "with_defects": 21.1}}, "below_which_half_of_the_heat_is_carried_by_relaxation_times_at_300_K": {"frequency_THz": {"pure": 5.1}, "free_path_nm": {"pure": 51}}, "mean_scattering_rates_of_phonons_at_300_K_per_ns": {"2 THz": {"by_the_defects": 2.9, "by_their_bonds_alone": 2.5, "in_the_pure_crystal": 35}, "3 THz": {"by_the_defects": 15, "by_their_bonds_alone": 12, "in_the_pure_crystal": 80}, "4 THz": {"by_the_defects": 51, "by_their_bonds_alone": 40, "in_the_pure_crystal": 140}, "6 THz": {"by_the_defects": 310, "by_their_bonds_alone": 230, "in_the_pure_crystal": 280}, "8 THz": {"by_the_defects": 240, "by_their_bonds_alone": 230, "in_the_pure_crystal": 380}, "12 THz": {"by_the_defects": 270, "by_their_bonds_alone": 260, "in_the_pure_crystal": 380}}}, "lowest_resonance": {"frequency_THz": 6.3}, "the_guest's_neighbours": [{"to": "6 O", "distance_Å": 1.9, "stretching_constant_eV_per_Å2": 11.2}, {"to": "2 Al", "distance_Å": 2.27, "stretching_constant_eV_per_Å2": 10.6}], "principal_stiffnesses_against_moving_that_atom_alone_eV_per_Å2": {"Mn": [38.5, 38.5, 44.1]}}, "PBEsol": {"mean_conductivity_at_300_K_without_free_carriers_W_per_m_K": {"pure": 35.9, "1e17 per cm³": 35.9, "1e18 per cm³": 35.7, "1e19 per cm³": 34.3, "1e20 per cm³": 26.0, "1e21 per cm³": 12.5}, "defects_per_cm3_that_lower_it_by": {"a tenth": 2.4e+19, "half": 3.7e+20}, "with_1e20_defects_per_cm3": {"fall_at_300_K_percent": 28, "added_thermal_resistivity_at_300_K_m_K_per_kW": 11, "conductivity_at_300_K_with_part_of_the_scattering_W_per_m_K": {"the change of the bonds alone, as if the guest had no mass": 27.2}, "other_conductivities_W_per_m_K": {"across c, at 300 K": {"pure": 36.1, "with_defects": 26.3}, "along c, at 300 K": {"pure": 35.5, "with_defects": 25.3}, "at 200 K": {"pure": 69.5, "with_defects": 42.1}, "at 400 K": {"pure": 24.7, "with_defects": 19.5}, "at 600 K": {"pure": 15.6, "with_defects": 13.5}, "with boundaries that limit free paths to 20 nm, at 300 K": {"pure": 12.7, "with_defects": 9.54}, "with boundaries that limit free paths to 100 nm, at 300 K": {"pure": 21.2, "with_defects": 14.6}, "with boundaries that limit free paths to 1000 nm, at 300 K": {"pure": 29.9, "with_defects": 20.7}}, "below_which_half_of_the_heat_is_carried_by_relaxation_times_at_300_K": {"frequency_THz": {"pure": 5.0}, "free_path_nm": {"pure": 49}}, "mean_scattering_rates_of_phonons_at_300_K_per_ns": {"2 THz": {"by_the_defects": 3.0, "by_their_bonds_alone": 2.6, "in_the_pure_crystal": 36}, "3 THz": {"by_the_defects": 15, "by_their_bonds_alone": 13, "in_the_pure_crystal": 81}, "4 THz": {"by_the_defects": 54, "by_their_bonds_alone": 40, "in_the_pure_crystal": 140}, "6 THz": {"by_the_defects": 300, "by_their_bonds_alone": 220, "in_the_pure_crystal": 280}, "8 THz": {"by_the_defects": 230, "by_their_bonds_alone": 230, "in_the_pure_crystal": 360}, "12 THz": {"by_the_defects": 270, "by_their_bonds_alone": 260, "in_the_pure_crystal": 380}}}, "lowest_resonance": {"frequency_THz": 6.3}, "the_guest's_neighbours": [{"to": "6 O", "distance_Å": 1.91, "stretching_constant_eV_per_Å2": 10.4}, {"to": "2 Al", "distance_Å": 2.26, "stretching_constant_eV_per_Å2": 10.4}], "principal_stiffnesses_against_moving_that_atom_alone_eV_per_Å2": {"Mn": [35.5, 35.5, 39.8]}}}, "agreement": "At 300 K, 1e20 of these defects per cm³ lower the mean conductivity by 28% in r²SCAN, 28% in HSE06 and 28% in PBEsol. So the methods agree closely on the added resistivity, whose largest value is 1.05 times the smallest. The lowest resonance is at 6.5 THz in r²SCAN, 6.3 THz in HSE06 and 6.3 THz in PBEsol.", "structure": {"host": {"cell_in_Å": {"r²SCAN": {"a": 4.754, "c": 12.98}, "HSE06": {"a": 4.751, "c": 12.973}, "PBEsol": {"a": 4.773, "c": 13.008}}, "sites_in_r²SCAN": [["Al", "12c", 0.0, 0.0, 0.1482], ["O", "18e", 0.3063, 0.0, 0.25]], "starting_structure": "a measured one from the Crystallography Open Database"}, "the_guest's_place_in_r²SCAN_as_fractions_of_the_cell": [0.0, 0.0, 0.0], "nearby_atoms_in_r²SCAN_in_Å_from_the_guest_with_x_along_a_and_y_in_the_plane_of_a_and_b": [["Mn", 0.0, 0.0, 0.0], ["O", 0.83, 1.35, 1.06], ["O", -1.58, 0.04, 1.06], ["O", 0.75, -1.39, 1.06], ["O", -0.83, -1.35, -1.06], ["O", -0.75, 1.39, -1.06], ["O", 1.58, -0.04, -1.06], ["Al", 0.0, 0.0, 2.26], ["Al", 0.0, 0.0, -2.26], ["Al", -2.47, 1.4, -0.25], ["Al", 0.03, -2.84, -0.25], ["Al", -2.45, -1.44, 0.25], ["Al", 2.45, 1.44, -0.25], ["Al", -0.03, 2.84, 0.25], ["Al", 2.47, -1.4, 0.25]]}, "notes": {"on all the methods": ["These values are for this defect alone, spread at random, with no clusters or precipitates. The higher concentrations may be far more than the crystal can dissolve.", "A charged defect comes with free carriers or with other defects that balance its charge, and their own scattering is left out, as is any heat that carriers conduct. For a shallow dopant, the free carriers can scatter more than the dopant does.", "The charge's pull on the ions is included only within the supercell. In 16 tests in r²SCAN, carrying it on to 11 Å by Coulomb's law typically raised the added resistivity by about 10% (from −4 to +21%), so it's probably a little low here, unless other charges screen that pull. The rates at the lowest frequencies typically rose by half, and at most nearly threefold, while some others fell. In 56 more tests it moved the lowest resonance by over 10% in about a tenth, and at most by a factor of two.", "Scattering by the defect's spin, or by its hopping between equivalent distortions, is left out.", "Spin–orbit coupling is left out.", "In r²SCAN, the added resistivity at 1e20 per cm³ changes by 0.25% without the finest mesh of wavevectors, by relaxation times, and by 0.6% if the second neighbours' own force constants come from the strain alone.", "One of the pure crystal's shear moduli can be found from its long waves in two ways, which elasticity requires to agree. As speeds of sound, they differ by 7% in r²SCAN, probably from errors in the supercell's most distant force constants. ", "The pure crystal's own force constants and scattering rates were calculated once beforehand, in 304 core-hours, which the runs below leave out.", "VASP prints its BRMIX warning once in a charged cell's first, rough run, since that starts from neutral atoms' density. That one is harmless."]}, "run_times": ["r²SCAN relaxation in VASP (81 atoms): 1,415 s on 16 vCPUs (AMD EPYC).", "r²SCAN force constants in VASP (81 atoms): 6,624 s on 16 vCPUs (Intel Xeon).", "the change in the force constants, and the supercell's stability, 5 runs: 2 to 3 s each on 4 vCPUs (AMD EPYC, Intel Xeon).", "r²SCAN relaxation in VASP, 2 runs (161 atoms): 328 to 2,145 s each on 32 vCPUs (AMD EPYC, Intel Xeon).", "r²SCAN force constants in VASP, 7 runs (161 atoms): 916 to 2,336 s each on 32 vCPUs (AMD EPYC, Intel Xeon).", "the T-matrix, and the Boltzmann equation in phono3py, 3 runs: 335 to 347 s each on 16 vCPUs (Intel Xeon).", "the scattering's phase shifts, for any resonances, 3 runs: 114 to 217 s each on 16 vCPUs (AMD EPYC, Intel Xeon).", "HSE06 relaxation in VASP (81 atoms): 1,335 s on 16 vCPUs (AMD EPYC).", "HSE06 single point, with the orbitals' phases, in VASP (81 atoms): 729 s on 16 vCPUs (AMD EPYC).", "HSE06 force constants in VASP, 3 runs (81 atoms): 2,223 to 2,897 s each on 16 vCPUs (AMD EPYC).", "PBEsol relaxation in VASP (81 atoms): 277 s on 16 vCPUs (AMD EPYC).", "PBEsol force constants in VASP (81 atoms): 979 s on 16 vCPUs (AMD EPYC)."]}